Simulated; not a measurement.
{"formula": "LiMoO2", "space_group": "R-3m", "property": "phonon spectrum", "method": {"name": "harmonic phonons by finite displacements in r²SCAN+U", "program": "The DFT code for the forces and phonopy 4.13 for the dynamical matrices, with our own scripts for the force constants, their interpolation and the sums", "known_error": "In our tests of r²SCAN on magnetic insulators, mostly with a U, the highest optical frequency at Γ, without any longitudinal shift, was typically 1% from the measured one and at worst 35% (17 crystals), and the entropy, which lacks the spins' part, up to 22% too low (4). Those tests had phonopy's usual interpolation, and not this one, which hasn't been tested against measurement. It's least sure for the softest sound waves, which it can make too stiff or too soft, and so for the displacements, above all in layers, chains or molecules."}, "notes": ["The force constants are from frozen waves at 12 distinct wavevectors, on a superlattice that is at least 10 Å across.", "In its magnetic state the force constants repeat in a cell 2 times the primitive one, in which modes are counted.", "The LO–TO splitting is from Born charges and ε∞ found by perturbation theory with PBEsol+U, on the crystal as relaxed in PBEsol+U, with a U of 4.38 eV on Mo, so the longitudinal modes and the highest frequency are less sure than the rest.", "The modes are counted in a larger cell than the crystal's primitive one, and each wave holds several of the crystal's own. So Γ, the zone's boundary and a wave that doubles the cell are here the larger cell's, and no frequency counts as the crystal's value at one of those.", "The sums over the modes are given whether or not the crystal survives to each temperature, and leave out anharmonicity, thermal expansion and the spins' part.", "An instability between the calculated wavevectors could be missed, as could a weak one to a uniform strain.", "The Debye temperature is that of a Debye spectrum with the same mean frequency, and can lie far from the usual one, which rests on the sound waves.", "Wavevectors q are in the reciprocal axes of the conventional cell.", "The remaining notes are on the crystal's structure and ground state.", "The gap in r²SCAN+U may be too narrow, but a U on Mo or W can also open a gap in a crystal that is really a metal.", "r²SCAN+U can choose the wrong magnetic order, or give one to a crystal that really has none."], "caution": "The crystal's structure or ground state is in some doubt; see the notes after the results.", "values": {"has_imaginary_modes": false, "highest_frequency_cm-1": 643, "dispersion_in_the_larger_cell_cm-1": {"(ζ, 0, 0)": {"ζ = 0": [0, 0, 0, 145, 150, 179, 224, 224, 237, 292, 354, 358, 403, 416, 427, 431, 435, 435, 439, 532, 540, 545, 548, 613], "ζ = 3/8*": [117, 139, 164, 176, 180, 207, 220, 233, 302, 310, 347, 354, 397, 408, 412, 420, 437, 449, 458, 486, 497, 499, 536, 564], "ζ = 3/4*": [101, 115, 153, 157, 168, 189, 235, 257, 271, 278, 352, 355, 396, 404, 409, 419, 435, 451, 460, 473, 507, 544, 555, 579], "ζ = 9/8*": [53, 91, 113, 150, 171, 193, 216, 231, 246, 274, 352, 379, 400, 415, 425, 427, 431, 434, 466, 497, 502, 538, 578, 608], "ζ = 3/2": [118, 118, 163, 163, 200, 200, 226, 226, 306, 306, 347, 347, 400, 400, 418, 418, 436, 436, 450, 450, 519, 519, 546, 546]}, "(ζ, ζ, 0)": {"ζ = 0": [0, 0, 0, 135, 150, 179, 224, 228, 237, 292, 354, 358, 412, 416, 421, 427, 435, 435, 439, 532, 540, 545, 548, 615], "ζ = 1/12*": [51, 54, 94, 140, 151, 191, 232, 249, 252, 286, 350, 355, 404, 407, 419, 436, 443, 443, 449, 514, 524, 530, 544, 610], "ζ = 1/8": [75, 86, 126, 152, 157, 196, 230, 267, 274, 279, 346, 350, 394, 400, 430, 440, 446, 449, 454, 496, 510, 515, 542, 602], "ζ = 1/6*": [91, 121, 145, 158, 179, 195, 229, 269, 282, 292, 344, 347, 388, 398, 429, 437, 442, 457, 466, 478, 495, 502, 542, 589], "ζ = 1/4": [104, 156, 156, 160, 184, 223, 226, 246, 294, 303, 344, 347, 387, 391, 426, 429, 451, 455, 463, 473, 483, 489, 556, 559]}, "(0, 0, ζ)": {"ζ = 0": [0, 0, 0, 138, 150, 179, 190, 224, 237, 292, 358, 390, 416, 416, 424, 427, 435, 439, 448, 505, 540, 546, 548, 642], "ζ = 3/8*": [22, 22, 46, 138, 156, 180, 189, 223, 239, 291, 358, 391, 413, 417, 424, 425, 435, 439, 455, 490, 528, 552, 562, 642], "ζ = 3/4*": [40, 41, 88, 137, 171, 184, 189, 221, 245, 288, 358, 395, 410, 418, 422, 427, 434, 437, 465, 469, 513, 552, 586, 640], "ζ = 9/8*": [52, 53, 118, 134, 177, 187, 196, 219, 250, 283, 358, 401, 406, 421, 422, 427, 433, 435, 443, 483, 506, 544, 607, 634], "ζ = 3/2": [57, 58, 130, 132, 176, 188, 201, 219, 252, 281, 358, 404, 405, 422, 423, 426, 430, 434, 435, 485, 511, 536, 622, 625]}}, "density_of_states": {"bin_width_cm-1": 40, "percent_of_modes": [0, 2, 5, 8, 9, 8, 5, 4, 7, 5, 17, 10, 8, 7, 4, 1, 0]}, "mean_frequency_cm-1": 343, "mean_frequency_by_element_cm-1": {"Li": 290, "Mo": 218, "O": 432}, "debye_temperature_of_the_mean_frequency_K": 658, "widest_gap_cm-1": 15, "branch_groups": [{"branches": 10, "range_cm-1": [0, 323], "kinetic_energy_percent": {"Mo": 48, "Li": 37, "O": 14}}, {"branches": 14, "range_cm-1": [338, 643], "kinetic_energy_percent": {"O": 75, "Li": 16}}], "zero_point_energy_meV_per_atom": 63.8, "vibrational_free_energy_meV_per_atom": {"50 K": 64, "100 K": 62, "200 K": 55, "298 K": 39, "600 K": -45, "1000 K": -212}, "vibrational_entropy_J_per_K_mol_atoms": {"50 K": 0.9, "100 K": 3.9, "200 K": 11.5, "298 K": 18.6, "600 K": 33.8, "1000 K": 46.0}, "isochoric_heat_capacity_J_per_K_mol_atoms": {"50 K": 2.2, "100 K": 7.0, "200 K": 15.3, "298 K": 19.5, "600 K": 23.4, "1000 K": 24.4}, "isochoric_specific_heat_at_298_K_J_per_g_K": 0.579, "mean_on_site_force_constant_N_per_m": {"Li": 39, "Mo": 362, "O": 188}, "rms_displacement_along_one_axis_at_298_K_Å": {"Li": 0.147, "Mo": 0.067, "O": 0.081}, "rms_displacement_along_one_axis_at_0_K_Å": {"Li": 0.098, "Mo": 0.033, "O": 0.054}, "rms_displacement_by_axis_at_298_K_Å": {"Li": {"c": 0.111, "perpendicular to c": 0.161}, "Mo": {"c": 0.066, "perpendicular to c": 0.068}, "O": {"c": 0.078, "perpendicular to c": 0.082}}}, "structure": {"cell": {"a": 3.057, "c": 15.054}, "sites": [["Li", "3a", 0, 0, 0], ["Mo", "3b", 0, 0, 0.5], ["O", "6c", 0, 0, 0.2474]], "relaxed_in": "r²SCAN+U (U = 2.7 eV on Mo)", "starting_structure": "a calculated one from the Materials Project"}, "ground_state": {"method": "r²SCAN+U", "program": "dft", "energy_above_hull_meV_per_atom": 0, "magnetic_order": "antiferromagnetic"}, "notes_on_the_results": {"notes": ["For the interpolation, each force constant, apart from the dipoles' part, which is summed by Ewald's method, is shared among its pair's periodic images, with weights that fall as the seventh power of their distance, and the shares are then adjusted to meet Born and Huang's conditions of rotational invariance and zero stress. That leaves the modes at the superlattice's own wavevectors as they were calculated.", "At Γ the optical modes are at 135, 150, 179, 190, 224, 237, 292, 354, 358, 390, 416, 421, 427, 435, 435, 439, 448, 532, 540, 546 and 548 cm⁻¹. That is without the field of a longitudinal wave, with which the highest is 642 cm⁻¹.", "On the zone's boundary, where a wave doubles the cell, the lowest mode at each point is 57 cm⁻¹ at q = (0, 0, 3/2), 78 cm⁻¹ at q = (0, 1/4, 1/2), 98 cm⁻¹ at q = (1/4, 0, 1), 104 cm⁻¹ at q = (1/4, 1/4, 0), 118 cm⁻¹ at q = (0, 1/2, 1), 119 cm⁻¹ at q = (1/4, 1/4, 3/2) and 126 cm⁻¹ at q = (1/2, 0, 1/2). The softest has 75% of its kinetic energy on Mo and 24% on O, and moves the atoms mostly perpendicular to c.", "The forces are those of its calculated antiferromagnetic order at 0 K.", "The dispersion's lines are in the reciprocal axes of the conventional cell, and run from Γ up to the wave that doubles the cell in which modes are counted, so each point also has the modes that are folded onto it. A point with * is interpolated, which is least sure for the lowest branches, and can make a real mode imaginary, or an imaginary one real. At ζ = 0 the longitudinal modes have their shift for that direction. The moments make some equivalent directions unlike. Each line is only one of those, and its indices don't say which.", "The remaining notes are on the crystal's structure and ground state.", "The lowest calculated mixture of competing phases rests on the fitted energy of Mo, with which that metal's compounds are usually off by 0.1 eV for each of its atoms, and seldom by over 0.3. Alloys and other metal-rich compounds of Mo are left out in r²SCAN+U, and one of them might lower the mixture.", "In its magnetic order, a distortion strains the crystal by up to 1.1% and shifts atoms by up to 0.08 Å, which is averaged out in the structure that is given.", "A U works against bonds between atoms of Mo or W, and favours moments in their place. In this crystal, atoms of Mo or W have moments, and their polyhedra share edges or faces. Not all such neighbours really bond. But if these do, their moments, their couplings and the gap may be false, and a form with shorter bonds may be more stable. An oxide may also seem much more stable than it is: of 36 with such moments, the U lowered the energy above the hull in 28, and by over 100 meV per atom in 11."]}, "run_times": {"this_property": ["r²SCAN+U single point, 83 runs (spin-polarised): from 9 s (16 atoms, 128 k-points) to 47 s (32 atoms, 64 k-points) on 16 vCPUs (AMD EPYC), summing to 39 min.", "PBEsol+U single point (16 atoms, 60 k-points, spin-polarised): 11 s on 4 vCPUs (Intel Xeon).", "PBEsol+U single point (16 atoms, 216 k-points, spin-polarised): 13 s on 16 vCPUs (AMD EPYC).", "PBEsol+U relaxation (16 atoms, 60 k-points, spin-polarised, 8 steps): 12 s on 16 vCPUs (AMD EPYC).", "PBEsol+U single point with band energies, 3 runs (16 atoms, 216 k-points, spin-polarised): from 11 s (bands at 22 k-points) to 14 s (bands at 108 k-points) on 16 vCPUs (AMD EPYC), summing to 37 s.", "PBEsol+U DFPT permittivity and Born charges with their ground state (16 atoms, 60 k-points, further k-points of its own for the field's response, spin-polarised): 25 s on 16 vCPUs (AMD EPYC).", "phonopy, phonon spectrum and thermal properties from given force constants (8 atoms): 2 s on 4 vCPUs (AMD EPYC).", "phonopy, phonon spectrum and thermal properties from given force constants (8 atoms): 13 s on 1 vCPU (Intel Xeon).", "phonopy, phonon density of states from given force constants (8 atoms): 5 s on 1 vCPU (Intel Xeon).", "phonopy, phonon dispersion from given force constants (8 atoms): 1 s on 1 vCPU (Intel Xeon).", "Together these used 11 vCPU-hours."]}}